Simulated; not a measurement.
{"formula": "Lu(OH)2Br", "space_group": "P2_1/m", "property": "refractive index and optical absorption", "method": {"name": "r²SCAN+rVV10 by independent particles, moved to HSE06's gap, without excitons, local fields, phonons or spin–orbit coupling", "program": "dft", "known_error": "In our tests on 54 crystals with direct gaps over 1.2 eV, it missed the refractive index measured below the gap by 3% on average, while Abbe numbers were about a quarter too high, and absorption near the edge was often only half the measured."}, "notes": ["Local fields would lower the index and the absorption most for light polarised perpendicular to its layers. In our tests on four layered semiconductors, that index less the one within the layers was 0.2 to 0.6 too high, so a large birefringence may be half the real one, and a small one many times too small or of the wrong sign.", "r²SCAN puts lutetium's filled 4f level too high, so it may form the valence top here or mix into it, where a real crystal's doesn't.", "The remaining notes are on the crystal's structure and ground state.", "The gap in r²SCAN+rVV10 is typically 20 to 30% too narrow, by our tests."], "caution": "Some of these results are doubtful; see the notes after them.", "structure": {"cell": {"a": 6.172, "b": 3.565, "c": 6.832, "beta": 105.12}, "sites": [["Lu", "2e", 0.2203, 0.25, 0.4002], ["O", "2e", 0.0431, 0.25, 0.6529], ["O", "2e", 0.6068, 0.25, 0.4154], ["H", "2e", 0.1308, 0.25, 0.7932], ["H", "2e", 0.6244, 0.25, 0.2785], ["Br", "2e", 0.7228, 0.25, 0.9227]], "relaxed_in": "r²SCAN+rVV10", "starting_structure": "a calculated one, made by putting other elements into a structure from the Materials Project or the Crystallography Open Database and relaxing it with the learned potential PET-OMat"}, "values": {"refractive_index_at_long_wavelengths": 1.91, "electronic_permittivity": 3.65, "refractive_index_at_589_nm": 1.94, "refractive_index_at_589_nm_by_polarisation": {"nearly perpendicular to the bc plane": 1.88, "along b": 1.96, "at 6° from c": 1.98}, "birefringence_at_long_wavelengths": 0.1, "birefringence_at_589_nm": 0.105, "abbe_number": 44, "onset_of_direct_absorption_at_1_per_μm_eV": 5.74, "onset_above_band_gap_eV": 0.37, "onset_of_direct_absorption_at_10_per_μm_eV": 6.18, "direct_absorption_at_589_nm_per_μm": 0, "efficiency_of_an_ideal_solar_cell_0.5_μm_thick_by_direct_absorption_percent": 0.0}, "ground_state": {"method": "r²SCAN+rVV10", "program": "dft", "energy_above_hull_meV_per_atom": 0, "magnetic_order": "none"}, "notes_on_the_results": {"notes": ["Every transition is moved up by 0.85 eV, which makes the least direct gap 5.37 eV, as in HSE06. That is also its band gap.", "The transition across r²SCAN+rVV10's least direct gap, at Γ, is forbidden or nearly so: its Kane energy 2|p|²/m is under 0.01 eV. The first transition at that point whose mean Kane energy is 1 eV or more lies 0.36 eV higher.", "Direct absorption that is under 1 per μm, but can still matter in a thick piece, begins at the least direct gap of 5.37 eV.", "Some polarisation reaches 1 per μm at 5.69 eV, and at 6.34 eV all of them do, a spread of 0.64 eV. The first polarisation lies along b and the last perpendicular to the ab plane, 90° apart.", "Up to 12 eV, the mean ε₂, smoothed by 0.1 eV, has peaks of 0.96 at 6.4 eV and 5.7 at 8.9 eV.", "Spin–orbit coupling, which is left out, narrows the least direct gap by 0.17 eV, and may move the onsets by as much.", "The onsets share the error of HSE06's gap. In our tests on crystals other than halides to which it gave 4 to 6 eV, HSE06 missed 14 measured band gaps by 0.4 eV on average, nearly always too narrow, and 28 edges of absorption by as much, either way."]}, "run_times": {"this_property": ["HSE06 single point with band energies (12 atoms, 48 k-points, bands at 3 k-points): 11 s on 16 vCPUs (AMD EPYC).", "r²SCAN+rVV10 single point with independent-particle optics (12 atoms, 120 k-points, 60-point k-mesh for the optics, 90 bands, k·p interpolation between the k-points): 45 s on 4 vCPUs (Intel Xeon).", "r²SCAN+rVV10 single point with independent-particle optics (12 atoms, 120 k-points, 1 k-point for the optics, 32 empty bands): 21 s on 4 vCPUs (AMD EPYC).", "Together these used 7.3 vCPU-minutes."]}}